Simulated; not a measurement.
{"film": "amorphous In–Ga–Zn oxide (In:Ga:Zn = 1:4:1)", "defect": "one H in an oxygen vacancy", "method": "Plane-wave PAW DFT in VASP 6.6.1, with the potentials In_d, Ga_d_GW, Zn, O and H, at 450 eV, in a periodic amorphous cell of about 72 metal atoms, made self-consistent at the one k-point (¼, ¼, ¼). Each run begins with a rough one in PBEsol, which in a charged cell gives a BRMIX warning, as it starts from neutral atoms. Every run is a single point at a structure that r²SCAN relaxed in our DFT code, in a cell that a learned potential had quenched. A defect's structure is a minimum from a search about one site. It needn't be the lowest there, nor its charge the stable one. The cell has one defect for about 100 O, and a uniform background cancels any charge. Its O are matched to the perfect film's by the least movement, which also names any vacant site, and a distance from the defect is from the nearest of that site and its H. r²SCAN and LAK are meta-GGAs, and HSE06 is a screened hybrid. A hyperfine coupling, as ESR or ENDOR sees it, is between the cell's one unpaired electron and a nucleus, with the atoms at rest, scalar relativity and no spin–orbit coupling. It has an isotropic (Fermi contact) part and a dipolar one, and its principal values include both. The core's polarisation is included for O, and left out for the metals. The nuclear g-factors are 5.586 for ¹H, −0.758 for ¹⁷O, 1.231 for ¹¹⁵In, 1.344 for ⁶⁹Ga and 0.350 for ⁶⁷Zn, from PySCF's table. An atom's spin is that within its own sphere, so the atoms' spins add up to less than one, and H's small sphere holds only about 37% of a neutral H atom's. The spread is the share of the atoms over which the spin lies, by the participation ratio of their spins' sizes. The pattern's standard deviation is that in field of all the ESR lines together, resolved splittings included, from the couplings of all the cell's In, Ga and H, taken as those isotopes, over all directions, at a g of 2 and in a much greater field. It isn't one line's width, and where one nucleus gives most of it, ESR may see separate lines. In, Ga and Zn count as bonded to O within 2.65, 2.35 and 2.5 Å, and to H within 2.45, 2.2 and 2.25, and H to O within 1.3.", "film's_making": "The film is modelled by 8 cubic, periodic and stoichiometric cells of 174 atoms, with no surface and no hydrogen of their own. A learned potential cooled each from a melt, at 10 K/ps from 1,900 to 700 K, at no pressure. r²SCAN relaxed the cells to zero pressure, though a cube keeps a shear stress of about 1 GPa, and aged them: it put a vacancy (neutral, and +2) or a proton at each O, or a hydride beside each metal atom, relaxed, undid that and relaxed again, and kept any form that was over 0.04 eV lower with no O–O or metal–metal bond. A wider search can still find lower ones. A sputtered or ALD film isn't made so, and its structure may differ.", "known_errors": "Such a form is almost never the stable one, and many sites have none. Of about 2,100, 99% lay over the mean of the two neighbouring charges in HSE06, and a neutral H atom by 1.7 to 3.2 eV. In eight small radicals in r²SCAN, each element's largest principal values were on average within 3% of those of PySCF with all electrons. In another, whose spin lies in a p orbital of O, r²SCAN's isotropic part there was 50% too large, and HSE06's 4%. At a Zn with spin in its d shell, the core's term that is left out can exceed the isotropic coupling. In six defects' cells in r²SCAN, four k-points moved the largest isotropic coupling by at most 3%, though in three the gap closed, so a larger cell, which wasn't tried, might not hold the electron so. LAK's and HSE06's values are at r²SCAN's structure, and would differ at their own. No second code has repeated a film.", "lab_check": "Against the largest principal values at ten nuclei, of interstitial Zn in ZnSe, H in CaF₂, muonium in MgO and the radicals ZnH, GaO and InO, HSE06's median miss was 5%, with eight within 30%, which passes our bars of 15% and three quarters. r²SCAN's was 5%, and LAK's 6%. But the only Ga and In among them, in GaO and InO, were 46 and 68% too small in HSE06, 30 and 44% in r²SCAN, and 10 and 12% in LAK. We found no measured coupling of a vacancy, or in a film.", "series": "Hyperfine couplings: single H atoms in oxygen vacancies in amorphous In–Ga–Zn oxide (In:Ga:Zn = 1:4:1)", "cell": {"name": "cell 1, site 158", "atoms_with_no_defect": "In12 Ga48 Zn12 O102", "side_Å": 12.91, "film's_density_g/cm³": 5.53}, "charge": "0", "hydrogen_is": "H on metal", "metals_about_the_vacant_site_in_the_perfect_film": "InGa2", "atoms_within_4_Å_of_the_defect_or_described_below,_by_their_numbers_in_this_cell,_xyz_in_Å": "the vacant site: 0.07 -0.01 0.47; H 173: 0.00 0.00 0.00; Ga 25: 1.59 0.44 -0.09; Ga 55: -1.72 -0.35 -0.56; O 115: -2.07 -1.23 1.20; O 141: 1.90 0.38 -1.91; O 146: 2.69 -0.32 1.13; O 113: -1.66 0.64 -2.15; O 82: -0.49 2.71 0.87; O 85: 2.11 2.11 0.58; In 1: -0.61 -2.56 1.96; O 172: 0.84 -2.67 -1.31; O 132: -2.95 0.96 0.05; Ga 45: 0.89 2.55 2.12; O 83: 0.70 -1.55 3.21; O 110: -2.11 -2.05 -1.30; Ga 53: -2.25 2.28 1.18; Ga 16: 1.82 -1.47 -2.40; Ga 51: 2.38 -1.59 2.40; O 134: -2.29 1.19 2.68; O 159: 0.06 -1.33 -3.33; O 145: 1.94 1.39 3.25; Ga 19: -0.88 0.18 -3.74; Ga 49: -0.81 -2.81 -2.51; Ga 36: -3.58 -0.13 1.86; In 7: -3.23 -2.85 0.27; In 0: 4.26 -4.23 2.03; Ga 29: -3.60 -5.82 1.12", "about_this_form": ["In r²SCAN this form's highest filled level lies over the conduction edge or within 0.3 eV of it, so in a larger cell the band may take its electrons."], "electrons": "one more than O²⁻, OH⁻, H⁻ and H₂ need", "spin's_spread": {"r²SCAN": 0.027, "LAK": 0.026, "HSE06": 0.022}, "atom_with_the_most_spin_in_its_sphere": {"r²SCAN": "In 1", "LAK": "In 1", "HSE06": "In 1"}, "nuclei,_which_are_any_H_and_the_atoms_with_the_most_spin_or_contact_density": [{"nucleus": "¹H of atom 173", "neighbours_(and_how_many_O_each_metal_has)": "Ga at 1.66 Å (3 O), Ga at 1.84 Å (4 O); nearest O at 2.69 and 2.72 Å", "spin_in_s,_p_and_d": {"r²SCAN": "0.002 0.000 0.000", "LAK": "0.002 0.000 0.000", "HSE06": "0.002 0.000 0.000"}, "isotropic_coupling_MHz": {"r²SCAN": 9.5, "LAK": 9.8, "HSE06": 7.4}, "principal_values_MHz": {"r²SCAN": [7.6, 8.1, 12.9], "LAK": [7.8, 8.3, 13.2], "HSE06": [5.3, 5.8, 11.2]}}, {"nucleus": "¹¹⁵In of atom 1", "neighbours": "O at 2.08, 2.12, 2.29 and 2.33 Å; nearest metal Ga at 3.09 Å", "from_the_defect_Å": 3.02, "in_the_perfect_film": "O at 2.07, 2.11, 2.12, 2.18, 2.25 and 2.33 Å; nearest metal Ga at 3.22 Å", "moved_from_there_Å": 2.47, "spin_in_s,_p_and_d": {"r²SCAN": "0.221 0.077 0.001", "LAK": "0.236 0.082 -0.003", "HSE06": "0.262 0.076 0.004"}, "isotropic_coupling_MHz": {"r²SCAN": 7262, "LAK": 7672, "HSE06": 7671}, "principal_values_MHz": {"r²SCAN": [7184, 7187, 7415], "LAK": [7582, 7589, 7846], "HSE06": [7587, 7593, 7833]}}, {"nucleus": "¹⁷O of atom 115", "neighbours_(and_how_many_O_each_metal_has)": "Ga at 1.98 Å (6 O), Ga at 1.99 Å (4 O), In at 2.12 Å (4 O), In at 2.20 Å (5 O)", "from_the_defect_Å": 2.56, "in_the_perfect_film": "Ga at 1.92 Å (5 O), In at 2.10 Å (6 O), In at 2.12 Å (6 O), Ga at 2.15 Å (5 O)", "moved_from_there_Å": 0.38, "spin_in_s,_p_and_d": {"r²SCAN": "0.011 0.065 0.000", "LAK": "0.011 0.069 0.000", "HSE06": "0.012 0.066 0.000"}, "isotropic_coupling_MHz": {"r²SCAN": -100, "LAK": -101, "HSE06": -107}, "principal_values_MHz": {"r²SCAN": [-87, -87, -126], "LAK": [-89, -89, -126], "HSE06": [-93, -94, -135]}}, {"nucleus": "¹⁷O of atom 83", "neighbours_(and_how_many_O_each_metal_has)": "Ga at 1.86 Å (4 O), Ga at 1.89 Å (5 O), In at 2.08 Å (4 O)", "from_the_defect_Å": 3.21, "in_the_perfect_film": "Ga at 1.84 Å (5 O), Ga at 1.84 Å (4 O), In at 2.07 Å (6 O)", "moved_from_there_Å": 0.22, "spin_in_s,_p_and_d": {"r²SCAN": "0.006 0.045 0.000", "LAK": "0.006 0.047 0.000", "HSE06": "0.006 0.047 0.000"}, "isotropic_coupling_MHz": {"r²SCAN": -52.3, "LAK": -53.1, "HSE06": -55.3}, "principal_values_MHz": {"r²SCAN": [-42.9, -43.2, -70.8], "LAK": [-44.1, -44.4, -70.8], "HSE06": [-45.3, -45.6, -75.0]}}, {"nucleus": "⁶⁹Ga of atom 29", "neighbours": "O at 1.83, 1.87, 1.88 and 1.90 Å; nearest metal In at 3.11 Å", "from_the_defect_Å": 6.9, "in_the_perfect_film": "O at 1.83, 1.87, 1.88 and 1.88 Å; nearest metal In at 3.06 Å", "moved_from_there_Å": 0.08, "spin_in_s,_p_and_d": {"r²SCAN": "0.006 0.003 0.001", "LAK": "0.006 0.004 0.001", "HSE06": "0.005 0.003 0.001"}, "isotropic_coupling_MHz": {"r²SCAN": 121, "LAK": 111, "HSE06": 101}, "principal_values_MHz": {"r²SCAN": [119, 119, 126], "LAK": [108, 109, 117], "HSE06": [99, 99, 107]}}, {"nucleus": "¹¹⁵In of atom 0", "neighbours": "O at 2.13, 2.16, 2.20, 2.21, 2.21 and 2.25 Å; nearest metal Zn at 3.03 Å", "from_the_defect_Å": 6.15, "in_the_perfect_film": "O at 2.10, 2.13, 2.17, 2.21, 2.21 and 2.34 Å; nearest metal Zn at 3.06 Å", "moved_from_there_Å": 0.13, "spin_in_s,_p_and_d": {"r²SCAN": "0.004 0.001 0.000", "LAK": "0.004 0.001 0.000", "HSE06": "0.003 0.001 0.000"}, "isotropic_coupling_MHz": {"r²SCAN": 123, "LAK": 101, "HSE06": 97}, "principal_values_MHz": {"r²SCAN": [121, 122, 125], "LAK": [99, 99, 103], "HSE06": [96, 96, 99]}}, {"nucleus": "¹¹⁵In of atom 7", "neighbours": "O at 2.07, 2.09, 2.16, 2.20 and 2.38 Å; nearest metal Ga at 3.03 Å", "from_the_defect_Å": 4.32, "in_the_perfect_film": "O at 2.10, 2.14, 2.16, 2.18, 2.22 and 2.50 Å; nearest metal Ga at 3.03 Å", "moved_from_there_Å": 0.68, "spin_in_s,_p_and_d": {"r²SCAN": "0.004 -0.001 0.001", "LAK": "0.003 -0.002 0.001", "HSE06": "0.003 -0.001 0.001"}, "isotropic_coupling_MHz": {"r²SCAN": 125, "LAK": 86, "HSE06": 99}, "principal_values_MHz": {"r²SCAN": [122, 124, 127], "LAK": [83, 86, 89], "HSE06": [96, 98, 103]}}], "ESR_pattern's_standard_deviation_mT": {"whole": {"r²SCAN": 745.5, "LAK": 787.5, "HSE06": 787.3}, "without_the_nucleus_that_adds_most": {"r²SCAN": 21.1, "LAK": 16.0, "HSE06": 16.1}}, "run_times": ["r²SCAN single point with spin, and hyperfine couplings, in VASP (174 atoms): 1,593 s on 16 vCPUs (Intel Xeon).", "LAK single point with spin, and hyperfine couplings, in VASP (174 atoms): 3,187 s on 16 vCPUs (AMD EPYC).", "HSE06 single point with spin, and hyperfine couplings, in VASP (174 atoms): 3,639 s on 32 vCPUs (Intel Xeon)."]}